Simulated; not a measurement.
{"formula": "FeCoRhGa", "space_group": "F-43m", "property": "plasma frequency and Fermi velocity", "method": {"name": "r²SCAN", "program": "The DFT code and BoltzTraP2 26.3.1", "known_error": "In our tests on 28 metals, its plasma frequencies missed the measured ones by 13% in the median and were mostly too high, most of all in the magnets Fe and FeSn, at 1.7 and 2.6 times the measured."}, "notes": ["BoltzTraP2 interpolated the bands from 145 irreducible k-points. The sums over the Fermi surface are at 300 K, without spin–orbit coupling. The plasma frequency is Drude's, unscreened. All electrons are taken to have one mean free path λ, which isn't calculated. Correlations that make electrons heavier are left out.", "These are the figures of the magnetic order that is given, and can change much with that order.", "The remaining notes are on the crystal's structure and ground state.", "r²SCAN puts the magnetic metals Cr, Fe and Co too low in energy beside many of their compounds, so one that has been made can seem unstable, most of all where that element is among its competing phases.", "r²SCAN can give a metal moments that are too large, or that the real one lacks, and can choose the wrong order."], "structure": {"cell": {"a": 5.863}, "sites": [["Fe", "4a", 0, 0, 0], ["Co", "4c", 0.25, 0.25, 0.25], ["Rh", "4d", 0.75, 0.75, 0.75], ["Ga", "4b", 0.5, 0.5, 0.5]], "relaxed_in": "r²SCAN", "starting_structure": "a calculated one from the Open Quantum Materials Database"}, "values": {"plasma_frequency_eV": 5.42, "rms_fermi_velocity_1e5_m_per_s": 8.66, "resistivity_times_mean_free_path_1e-16_ohm_m2": 15.0, "spin_polarisation_of_current_percent": 100}, "ground_state": {"method": "r²SCAN", "program": "dft", "energy_above_hull_meV_per_atom": 68, "magnetic_order": "ferromagnetic"}, "notes_on_the_results": {"notes": ["The mean plasma frequency is 5.42 eV for the majority spin and 0.11 eV for the minority spin, which add in squares. In these sums the two spins have 0.19 and 0.00 states per eV and atom. With one relaxation time, the current's spin polarisation is 100%, in favour of the majority spin."]}, "run_times": {"this_property": ["r²SCAN single point with band energies, 3 runs (4 atoms, 16×16×16 k-mesh, spin-polarised): from 28 s (bands at 56 k-points) to 35 s (bands at 320 k-points) on 4 vCPUs (Intel Xeon), summing to 95 s.", "BoltzTraP2, band interpolation and Boltzmann transport, 2 runs (4 atoms, 6 bands): 9 s (56 irreducible k-points) and 9 s (145 irreducible k-points) on 4 vCPUs (AMD EPYC).", "Together these used 7.5 vCPU-minutes."]}}